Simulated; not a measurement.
{"formula": "WMo3Te2Se6", "space_group": "P3m1", "property": "effective masses", "method": {"name": "r²SCAN+rVV10 without spin–orbit coupling or phonons, as the bare bands' conductivity masses, averaged over each edge's carriers at 300 K", "program": "The DFT code and BoltzTraP2 26.3.1", "known_error": "In our tests against HSE06 with spin–orbit coupling, r²SCAN's mean masses were 8% off for the electrons of 12 semiconductors and 13% off for the holes of nine, which were mostly too light."}, "notes": ["A carrier's mass is the harmonic mean over directions.", "The distance to the next band is the least at one k-point, among the states within 0.1 eV of the edge.", "Spin–orbit coupling on its heavy atoms can change the masses markedly.", "Values are capped at 50 mₑ. A heavier mass is only rough, and the interpolation's noise can make it far too light.", "The remaining notes are on the crystal's structure and ground state.", "Without spin–orbit coupling, a narrow gap in r²SCAN+rVV10 of a compound of Sb, Te, Hg or Tl can be too wide as well as too narrow."], "values": {"electron_mass_mₑ": 0.78, "electron_masses_by_direction_mₑ": {"in the ab plane": 0.52, "along c": "over 50"}, "electron_density_of_states_mass_mₑ": 2.1, "effective_density_of_conduction_states_at_300_K_per_cm3": 7.5e+19, "conduction_bottom_at": "K", "distance_to_the_next_conduction_band_eV": 0.0, "hole_mass_mₑ": 0.95, "hole_masses_by_direction_mₑ": {"in the ab plane": 0.64, "along c": "over 50"}, "hole_density_of_states_mass_mₑ": 2.4, "effective_density_of_valence_states_at_300_K_per_cm3": 9.5e+19, "valence_top_at": "M", "distance_to_the_next_valence_band_eV": 1.09}, "structure": {"cell": {"a": 3.358, "c": 26.798}, "sites": [["W", "1a", 0, 0, 0], ["Mo", "1a", 0, 0, 0.4854], ["Mo", "1b", "1/3", "2/3", 0.243], ["Mo", "1b", "1/3", "2/3", 0.7423], ["Te", "1a", 0, 0, 0.6726], ["Te", "1a", 0, 0, 0.8119], ["Se", "1a", 0, 0, 0.1818], ["Se", "1a", 0, 0, 0.3042], ["Se", "1b", "1/3", "2/3", 0.0614], ["Se", "1b", "1/3", "2/3", 0.4243], ["Se", "1b", "1/3", "2/3", 0.5467], ["Se", "1b", "1/3", "2/3", 0.9386]], "relaxed_in": "r²SCAN+rVV10", "starting_structure": "a calculated one from the Alexandria database"}, "ground_state": {"method": "r²SCAN+rVV10", "program": "dft", "energy_above_hull_meV_per_atom": 25, "magnetic_order": "none"}, "notes_on_the_results": {"notes": ["Electrons, whose edge lies at K: 0.52 mₑ in the ab plane and over 75 along c, with a harmonic mean of 0.78. Their density-of-states mass, with all bands and valleys, is 2.07 mₑ. Two bands meet at the edge.", "Holes, whose edge lies at M: 0.64 mₑ in the ab plane and over 100000 along c, with a harmonic mean of 0.95. Their density-of-states mass, with all bands and valleys, is 2.43 mₑ. At the edge's own wavevector, the next band lies 1.09 eV lower. Among the states within 0.1 eV of the edge, that vertical distance is no smaller."]}, "run_times": {"this_property": ["r²SCAN+rVV10 single point with band energies, 5 runs (12 atoms, 144 k-points): from 14 s (bands at 38 k-points) to 42 s (bands at 320 k-points) on 16 vCPUs (AMD EPYC), summing to 2.4 min.", "r²SCAN+rVV10 single point with band energies (12 atoms, 144 k-points, bands at 2 k-points): 20 s on 4 vCPUs (AMD EPYC).", "BoltzTraP2, band interpolation and Boltzmann transport (12 atoms, 5 bands, 252 irreducible k-points): 6 s on 4 vCPUs (AMD EPYC).", "Together these used 41 vCPU-minutes."]}}